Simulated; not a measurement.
{"formula": "Fe3Co", "space_group": "I4/mmm", "property": "electric field gradients and quadrupole couplings", "method": {"name": "r²SCAN", "program": "dft", "known_error": "In our tests on 74 crystals, none a known magnet or with a U, 83 quadrupole couplings lay typically 10% from the measured ones, but small ones can be far off, and in four salts with nearly degenerate d orbitals Fe's Mössbauer splittings were mostly 1.6 to 3 times too large."}, "notes": ["The gradients are for atoms at rest. Vzz is the tensor's principal value of largest size. A coupling is the size of eQVzz/h, for the isotope's tabulated quadrupole moment Q (Stone, IAEA, INDC(NDS)-0833, 2021). A site's number counts its element's sites in the structure's order.", "The gradients are those of the magnetic state, whose order, uneven filling of the orbitals or slight distortion can give a site a gradient or an asymmetry that the structure's symmetry forbids. Where it makes a site's atoms differ, the largest is given. An NQR line leaves out the hyperfine field of that order, which would split it.", "The remaining notes are on the crystal's structure and ground state.", "r²SCAN puts the magnetic metals Cr, Fe and Co too low in energy beside many of their compounds, so one that has been made can seem unstable, most of all where that element is among its competing phases.", "r²SCAN can give a metal moments that are too large, or that the real one lacks, and can choose the wrong order."], "caution": "Some of these results are doubtful; see the notes after them.", "values": {"sites": {"Fe1": {"Vzz_1e21_V_per_m2": -1.83, "asymmetry": 0.96}, "Fe2": {"Vzz_1e21_V_per_m2": -0.06, "asymmetry": 0.0}, "Fe3": {"Vzz_1e21_V_per_m2": -0.8, "asymmetry": 0.0}, "Co": {"Vzz_1e21_V_per_m2": 0.76, "asymmetry": 0.0, "Vzz_axis": "along c", "isotope": "59Co", "quadrupole_coupling_size_MHz": 7.7, "highest_NQR_line_MHz": 1.65}}}, "structure": {"cell": {"a": 4.018, "c": 11.35}, "sites": [["Fe", "4c", 0, 0.5, 0], ["Fe", "4d", 0, 0.5, 0.25], ["Fe", "4e", 0, 0, 0.1237], ["Co", "4e", 0, 0, 0.3742]], "relaxed_in": "r²SCAN", "starting_structure": "a calculated one from the Alexandria database"}, "ground_state": {"method": "r²SCAN", "program": "dft", "energy_above_hull_meV_per_atom": 11, "magnetic_order": "ferromagnetic"}, "notes_on_the_results": {"notes": ["By Löwdin's projections, Co's d orbitals hold 7.77 electrons, and dxy + dx²−y² − (dxz + dyz)/2 − dz² is +0.01, with z along the axis of Vzz. These counts move charge from anions to cations, so they compare only between sites with like neighbours, and to about 0.03 electron. A positive imbalance makes Vzz more positive, but uneven p orbitals, which aren't counted, often outweigh it.", "At Fe1, Fe2 and Fe3, a coarser mesh of k-points may change the gradient by up to a quarter, or by 0.04 × 10²¹ V/m² where it is small.", "Where the asymmetry is near 1, Vzz's sign and axis say little.", "The remaining notes are on the crystal's structure and ground state.", "Another structure of this formula, one from the Materials Project in space group P4/mmm, lies 6 meV per atom below the crystal."]}, "run_times": {"this_property": ["r²SCAN single point with electric field gradients, 2 runs (8 atoms, spin-polarised): 45 s (2,048 k-points) and 62 s (4,000 k-points) on 16 vCPUs (AMD EPYC).", "r²SCAN single point (8 atoms, 864 k-points, spin-polarised): 1.9 min on 4 vCPUs (AMD EPYC).", "Together these used 36 vCPU-minutes."]}}